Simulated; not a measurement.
{"formula": "KAuThTe3", "space_group": "Cmcm", "property": "Mössbauer parameters", "of": {"nucleus": "197Au"}, "method": {"name": "r²SCAN+rVV10", "program": "dft", "known_error": "Those of linear gold(I) were 11 to 38% too small, and those of square-planar gold(III) up to 1.9 mm/s off, most of all where the measured one is near zero."}, "notes": ["Spin–orbit coupling is left out, which can move the gradients at and beside Au, Th and Te. In our tests it moved some heavy elements' by next to nothing, and Bi's in Bi₂Se₃ by over half.", "The remaining notes are on the crystal's structure and ground state.", "The gap in r²SCAN+rVV10 is typically 20 to 30% too narrow, by our tests.", "With spin–orbit coupling a gap in r²SCAN+rVV10 is usually too narrow, so it needn't be nearer the real one than the gap without."], "structure": {"cell": {"a": 4.441, "b": 15.489, "c": 11.51}, "sites": [["K", "4c", 0, 0.2434, 0.25], ["Au", "4c", 0, 0.5321, 0.25], ["Th", "4a", 0, 0, 0], ["Te", "4c", 0, 0.9201, 0.25], ["Te", "8f", 0, 0.3625, 0.5561]], "relaxed_in": "r²SCAN+rVV10", "starting_structure": "a calculated one from the Alexandria database"}, "values": {"sites": {"Au": {"isomer_shift_mm_per_s": null, "quadrupole_splitting_mm_per_s": -0.49, "Vzz_1e21_V_per_m2": -4.51, "asymmetry": 0.3, "Vzz_axis": "along c"}}}, "ground_state": {"method": "r²SCAN+rVV10", "program": "dft", "energy_above_hull_meV_per_atom": 0, "magnetic_order": "none"}, "notes_on_the_results": {"notes": ["The parameters are for atoms at rest. Velocities are for the γ ray of 77.3 keV. The splitting has the sign of eQVzz, for the ground level's tabulated quadrupole moment Q of +547 mb (Stone, IAEA, INDC(NDS)-0833, 2021).", "At Au the isomer shift comes out as −0.39 mm/s.", "By Löwdin's projections in the DFT code, Au's d orbitals hold 9.75 electrons, and dxy + dx²−y² − (dxz + dyz)/2 − dz² is +0.04, with z along the axis of Vzz. These counts move charge from anions to cations, so they compare only between sites with like neighbours, and to about 0.03 electron. A positive imbalance makes Vzz more positive, but uneven p orbitals, which aren't counted, often outweigh it.", "The isomer shift is against a source in Pt, from the density at the nucleus by a straight line that is fitted to the measured shifts of 12 sites. It misses those by nearly a fifth of their range, so the shift isn't given as a value."]}, "run_times": {"this_property": ["r²SCAN+rVV10 single point with electric field gradients (12 atoms, 120 k-points): 46 s on 4 vCPUs (Intel Xeon).", "r²SCAN+rVV10 single point (12 atoms, 120 k-points): 60 s on 4 vCPUs (Intel Xeon).", "Together these used 7.1 vCPU-minutes."]}}